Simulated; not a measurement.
{"formula": "LiSmW2O8", "space_group": "P-1", "property": "band gap", "method": {"name": "HSE06, without phonons or spin–orbit coupling, but for the values that name the coupling", "program": "our DFT code"}, "notes": ["HSE06's band edges were sought on its k-mesh, at points where the ground state's bands lie at or near their edges, and where its own levels pointed to a narrower gap. So a place that symmetry doesn't fix is usually taken from those bands, and is only rough.", "Real 4f levels can lie within the gap, and absorb light below it.", "Coordinates of k are in the reciprocal axes of the conventional cell.", "The remaining notes are on the crystal's structure and ground state.", "Sm is calculated as trivalent, with its 4f electrons held in the core, so their moment and levels are left out. Its PAW file is pslibrary's, regenerated with an added f projector that was set by agreement with VASP.", "Sm's empty 4f level may really lie below the conduction band, and narrow the gap.", "The ground state's values with spin–orbit coupling are our DFT code's without it, plus the changes that VASP finds in r²SCAN, since our DFT code can't add it with our PAW files that hold 4f electrons in the core."], "values": {"band_gap_eV": 4.97, "gap_type": "indirect", "valence_top_at": "near k = (−0.43, 0.04, 0.29)", "conduction_bottom_at": "zone-boundary point k = (0, 0.5, −0.5)", "least_direct_gap_eV": 5.09, "least_direct_gap_at": "near k = (0.21, −0.24, 0.32)", "band_gap_with_spin_orbit_eV": 4.91, "least_direct_gap_with_spin_orbit_eV": 5.03}, "structure": {"cell": {"a": 7.036, "b": 7.32, "c": 7.413, "alpha": 114.55, "beta": 115.21, "gamma": 91.23}, "sites": [["Li", "2i", 0.2466, 0.3274, 0.4984], ["Sm", "2i", 0.3207, 0.7129, 0.0418], ["W", "2i", 0.1459, 0.1021, 0.7909], ["W", "2i", 0.2416, 0.7045, 0.4717], ["O", "2i", 0.0153, 0.1723, 0.4877], ["O", "2i", 0.05, 0.4633, 0.249], ["O", "2i", 0.1144, 0.828, 0.2367], ["O", "2i", 0.2125, 0.0104, 0.9887], ["O", "2i", 0.3207, 0.6367, 0.6943], ["O", "2i", 0.3211, 0.3588, 0.9367], ["O", "2i", 0.3639, 0.01, 0.6974], ["O", "2i", 0.4574, 0.6928, 0.4018]], "relaxed_in": "r²SCAN", "starting_structure": "a calculated one from the Materials Project"}, "ground_state": {"method": "r²SCAN", "program": "our DFT code", "energy_above_hull_meV_per_atom": 0, "band_gap_eV": 3.91, "band_gap_with_spin_orbit_eV": 3.85, "magnetic_order_without_4f_moments": "none"}, "notes_on_the_results": {"notes": ["The gap with spin–orbit coupling is HSE06's, less the 0.06 eV that the coupling takes from the gap in VASP's r²SCAN on this structure. That is only an estimate. The least direct gap with it is estimated in the same way. The coupling can't be added in our DFT code, since our PAW files with 4f electrons in the core are only scalar-relativistic."], "on_the_method": {"known_error": "In our tests on 35 oxides of early transition metals to which it gave over 4 eV, HSE06's gap was always wider than the measured one, mostly an edge of absorption, by 1.0 eV on average."}}, "run_times": {"this_property": ["Our DFT code, HSE06 single point with band energies (24 atoms, 3×3×3 k-mesh, bands at 9 k-points): 2.3 min on 16 vCPUs (AMD EPYC)."]}}